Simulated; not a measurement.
{"formula": "Cs2Cu3MnF12", "space_group": "R-3m", "property": "orbital make-up of the electronic states", "method": {"name": "r²SCAN+U (U = 3 eV on Cu and 1.7 eV on Mn), with Löwdin's projections of the states", "program": "our DFT code", "known_error": "In our tests on eleven compounds of Cr to Ni, VASP's U, which acts on other orbitals than our DFT code's, gave the d states 1 to 9 points more of the valence edge, in one made the lowest empty state another band's, and moved the d states' centre up by up to 0.4 eV and the anion's p down by up to 0.6 in the five where those were compared, while another choice of orbitals often changes a share by 10 to 60% of itself."}, "notes": ["Our DFT code projects the states on free atoms' orbitals, made orthogonal by Löwdin's method, and our own script averages over energy, so counts and shares are approximate.", "A shell's centre is the mean energy of the middle 80% of its filled states, over all its element's atoms, and its marks are the means around their 10% and 90% points. Its count includes its share of the bonds, so a formally empty shell has one too.", "What a shell has below the lowest energy that is counted, as in the 2s bands of N, O and F, is left out, so its count can be short.", "Energies are from the valence-band top, and states are counted down to −12 eV, or −17 for Cs 5p. A shell may have gaps between its marks, so its centre is a mean and needn't be a level. Weight in a distant band can pull a mark far out, and the centre too.", "The U lowers the filled states of the shell that it acts on and raises the empty ones, so these figures depend on its size.", "The shares of the highest filled and the lowest empty state are means over any states that are degenerate with them. Those within 0.3 eV can differ, since a flatter band nearby can outweigh that state.", "The rest of the states lies in shells that aren't named, such as most elements' outer s, or in no orbital, as between the atoms. Most metals' empty p shells aren't projected on, so their neighbours' counts and shares take in part of that weight.", "The empty d shell of Cs isn't projected on, so the other atoms' shares take in part of that weight.", "These states are calculated without spin–orbit coupling, which would split Cs 5p.", "The remaining notes are on the crystal's structure and ground state.", "In our tests on five chlorides and bromides, the gap in r²SCAN with a U was up to 1.5 eV too narrow. We have tested no fluoride, whose gap may be several eV too narrow.", "r²SCAN+U can choose the wrong magnetic order, or give one to a crystal that really has none.", "Where Cu is beyond divalent, the gap and the moments can be false: r²SCAN with a U gave both to LaCuO₃, whose films are paramagnetic metals (Wang et al., arXiv:2504.07369, 2025)."], "caution": "The crystal's structure or ground state is in some doubt; see the notes after the results.", "structure": {"cell": {"a": 7.042, "c": 19.518}, "sites": [["Cs", "6c", 0, 0, 0.3842], ["Cu", "9d", 0.5, 0, 0.5], ["Mn", "3a", 0, 0, 0], ["F", "18h", 0.1226, 0.8774, 0.9473], ["F", "18h", 0.1307, 0.8693, 0.1897]], "relaxed_in": "r²SCAN+U (U = 3 eV on Cu and 1.7 eV on Mn)", "starting_structure": "a guess, made by putting other elements into another crystal's structure, and relaxing or resizing it with learned potentials"}, "values": {"filled_shells": {"Cs 5p": {"electrons_per_atom": 6.0, "centre_eV": -5.56, "lower_mark_eV": -5.9, "upper_mark_eV": -4.5}, "Cu 3d": {"electrons_per_atom": 9.1, "centre_eV": -2.53, "lower_mark_eV": -5.0, "upper_mark_eV": -0.6}, "Mn 3d": {"electrons_per_atom": 4.6, "centre_eV": -4.37, "lower_mark_eV": -5.9, "upper_mark_eV": -1.5}, "F 2p": {"electrons_per_atom": 5.7, "centre_eV": -2.92, "lower_mark_eV": -5.2, "upper_mark_eV": -1.2}}, "shares_within_0.3_eV_of_the_valence_band_top_percent": {"Cu 3d": 57, "F 2p": 38, "Mn 3d": 2, "the rest": 3}, "shares_within_0.3_eV_of_the_conduction_band_bottom_percent": {"Mn 3d": 55, "F 2p": 36, "Cu 3d": 5, "the rest": 4}, "shares_of_the_highest_filled_state_percent": {"F 2p": 58, "Cu 3d": 40, "the rest": 2}, "shares_of_the_lowest_empty_state_percent": {"Mn 3d": 57, "F 2p": 35, "Cu 3d": 4, "the rest": 4}}, "ground_state": {"method": "r²SCAN+U", "program": "our DFT code", "energy_above_hull_meV_per_atom": 0, "magnetic_order": "antiferromagnetic"}, "notes_on_the_results": {"notes": ["The highest energy at which Cs 5p holds most of the states is −5.43 eV, with no empty range between that and the next filled states.", "The remaining notes are on the crystal's structure and ground state.", "In its magnetic order, a distortion shifts atoms by up to 0.01 Å, which is averaged out in the structure that is given.", "The electrons with a U may settle in several states, and this is the lowest that a search found in this cell."]}, "run_times": {"this_property": ["Our DFT code, r²SCAN+U single point with density of states (36 atoms, 48 k-points, 405-point k-mesh for the density of states, spin-polarised): 9.2 min on 16 vCPUs (Intel Xeon)."]}}